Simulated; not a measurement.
{"formula": "Cs2AgF3", "space_group": "C2/c", "property": "refractive index and optical absorption", "method": {"name": "r²SCAN by independent particles, moved to HSE06's gap, without excitons, local fields, phonons or spin–orbit coupling", "program": "dft", "known_error": "In our tests on 54 crystals with direct gaps over 1.2 eV, it missed the refractive index measured below the gap by 3% on average, while Abbe numbers were about a quarter too high, and absorption near the edge was often only half the measured."}, "notes": ["The onsets rest on HSE06's gap, which is too narrow in such halides, and leave out excitons, which lower a real edge and so take back part of that error. In our tests on five, that gap lay from 1.5 eV under the measured edge of absorption to 0.3 above it.", "The remaining notes are on the crystal's structure and ground state.", "r²SCAN puts Cu's and Ag's filled d levels too high, so such a compound's gap is typically 1 to 2 eV too narrow, and can close."], "caution": "The crystal's structure or ground state is in some doubt; see the notes after the results.", "values": {"refractive_index_at_long_wavelengths": 1.57, "electronic_permittivity": 2.45, "refractive_index_at_589_nm": 1.58, "birefringence_at_long_wavelengths": 0.006, "birefringence_at_589_nm": 0.007, "abbe_number": 53, "onset_of_direct_absorption_at_1_per_μm_eV": 5.1, "onset_above_band_gap_eV": 0.74, "onset_of_direct_absorption_at_10_per_μm_eV": 6.53, "direct_absorption_at_589_nm_per_μm": 0, "efficiency_of_an_ideal_solar_cell_0.5_μm_thick_by_direct_absorption_percent": 0.0}, "structure": {"cell": {"a": 12.122, "b": 7.333, "c": 7.01, "beta": 108.95}, "sites": [["Cs", "8f", 0.1562, 0.161, 0.1828], ["Ag", "4e", 0, 0.5597, 0.25], ["F", "4e", 0, 0.881, 0.25], ["F", "8f", 0.1668, 0.4875, 0.4631]], "relaxed_in": "r²SCAN", "starting_structure": "a calculated one from the Alexandria database"}, "ground_state": {"method": "r²SCAN", "program": "dft", "energy_above_hull_meV_per_atom": 50, "magnetic_order": "none"}, "notes_on_the_results": {"notes": ["Every transition is moved up by 1.26 eV, which makes the least direct gap 4.37 eV, as in HSE06. That is also its band gap, to within 0.02 eV.", "The transition across r²SCAN's least direct gap, at Γ, is weak: its Kane energy 2|p|²/m is 0.01 eV, as a mean over polarisations. No transition at that point up to 3.0 eV higher has a mean Kane energy of 1 eV.", "Direct absorption that is under 1 per μm, but can still matter in a thick piece, begins at the least direct gap of 4.37 eV.", "Some polarisation reaches 1 per μm at 5.04 eV, and at 6.06 eV all of them do, a spread of 1.02 eV. The first polarisation lies at 32° from a and the last along b, 90° apart.", "Up to 11 eV, the mean ε₂, smoothed by 0.1 eV, has a peak of 1.7 at 8.5 eV.", "The remaining notes are on the crystal's structure and ground state.", "Learned potentials relaxed some other structures of this formula and put them higher, and DFT didn't calculate them, so one may still be lower."]}, "run_times": {"this_property": ["HSE06 single point with band energies (12 atoms, 3×3×3 k-mesh, bands at 6 k-points): 16 s on 16 vCPUs (Intel Xeon).", "r²SCAN single point with independent-particle optics (12 atoms, 60 k-points, 113 bands, k·p interpolation between the k-points): 1.9 min on 4 vCPUs (Intel Xeon).", "r²SCAN single point with independent-particle optics (12 atoms, 60 k-points, 1 k-point for the optics, 25 empty bands): 27 s on 4 vCPUs (Intel Xeon).", "Together these used 13 vCPU-minutes."]}}